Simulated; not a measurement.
{"formula": "Ti6CrRu5", "space_group": "Immm", "property": "magnetic ground state among collinear orders", "method": {"name": "r²SCAN", "program": "dft", "known_error": "On metals of V to Ni other than oxides and halides in our tests, it told rightly whether a magnet has a net moment or is an antiferromagnet in 82 of 96, made strong magnets' net moments 14% too large on average, and gave moments to 13 of 22 that have no magnetic order. Its competing phases and elements may have used any of our builds. Put on one zero, their energies agreed within 0.13 meV per atom in nine of ten, but about one magnetic run in fifty ended in another state."}, "notes": ["The moments are spins alone, and a site's is that within a sphere whose radius is about 0.4 of its atom's shortest bond.", "A label such as Ti1 counts that element's sites, in the structure's order.", "Moments that are too large can reverse the polarisation's sign, as they do in iron.", "r²SCAN puts the magnetic metals Cr, Fe and Co too low in energy beside many of their compounds, so one that has been made can seem unstable, most of all where that element is among its competing phases.", "In our tests r²SCAN made most magnetic metals' net moments too large, a few by over half. A weak moment can be several times too large, and even a large one may not be real."], "caution": "Some of these results are doubtful; see the notes after them.", "values": {"magnetic_order": "ferromagnetic", "kind_of_order_is_decided_in_this_method": true, "net_moment_μB_per_formula_unit": 1.29, "magnetisation_T": 0.087, "site_moments_μB": {"Ti1": -0.18, "Ti2": -0.14, "Cr": 1.94, "Ru1": 0.08, "Ru2": 0.1, "Ru3": 0.05}, "spin_polarisation_at_fermi_level_percent": -59, "list_of_orders": [{"order": "parallel spins", "energy_meV_per_magnetic_atom": 0}, {"order": "spins opposed in none of the Cr–Cr pairs at 4.34 Å, none at 6.14 Å and half at 7.51 Å", "energy_meV_per_magnetic_atom": 15.0}, {"order": "spins opposed in none of the Cr–Cr pairs at 4.34 Å, none at 6.14 Å and all at 7.51 Å", "energy_meV_per_magnetic_atom": 33}, {"order": "spins opposed in none of the Cr–Cr pairs at 4.34 Å, all at 6.14 Å and half at 7.51 Å", "energy_meV_per_magnetic_atom": 42}, {"order": "spins opposed in all of the Cr–Cr pairs at 4.34 Å, none at 6.14 Å and half at 7.51 Å", "energy_meV_per_magnetic_atom": 55}]}, "structure": {"cell": {"a": 4.341, "b": 6.125, "c": 13.004}, "sites": [["Ti", "4g", 0, 0.2501, 0], ["Ti", "8l", 0, 0.2498, 0.333], ["Cr", "2b", 0, 0.5, 0.5], ["Ru", "2c", 0.5, 0.5, 0], ["Ru", "4i", 0, 0, 0.1652], ["Ru", "4j", 0.5, 0, 0.333]], "relaxed_in": "r²SCAN", "starting_structure": "a calculated one from the Alexandria database"}, "ground_state": {"method": "r²SCAN", "program": "dft", "energy_above_hull_meV_per_atom": 22}, "notes_on_the_results": {"notes": ["By their coarse meshes of k-points, the list's energies can be several meV off.", "The polarisation is averaged over about 0.1 eV, and is negative since it favours the minority spin.", "This is the lowest state found from seven collinear starts. The list's distances and energies, per Cr, are from rougher runs with fewer k-points, on the structure relaxed from parallel spins. With the two compared states relaxed and with the full k-points, the best other state of short period (spins opposed in none of the pairs at 4.34 Å, none at 6.14 Å and all at 7.51 Å) lies 32 meV per Cr higher. An order that turns over less often, as with two layers up and two down, or unevenly, as with one spin in four, lies closer to parallel spins, at +16.1 meV per Cr with the full k-points, but isn't counted as the best other state. The list leaves out further states, from +67 up."]}}